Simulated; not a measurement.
{"formula": "CsNiP3O9", "space_group": "R3", "property": "magnetic ground state among collinear orders", "method": {"name": "r²SCAN+U (U = 2.4 eV on Ni)", "program": "dft", "known_error": "On oxides and halides with a U in our tests, it told rightly whether a magnet has a net moment or is an antiferromagnet in 158 of 184, missed measured ordered moments by 0.3 μB on average, and gave an order to 10 of 11 that really have none. Its competing phases and elements may have used any of our builds. Put on one zero, their energies agreed within 0.13 meV per atom in nine of ten, but about one magnetic run in fifty ended in another state."}, "notes": ["The moments are spins alone, and a site's is that within a sphere whose radius is about 0.4 of its atom's shortest bond.", "In our tests on oxides of divalent Mn or Ni, the gap in r²SCAN with a U was mostly too narrow, by up to 1.8 eV."], "caution": "Some of these results are doubtful; see the notes after them.", "structure": {"cell": {"a": 10.252, "c": 7.43}, "sites": [["Cs", "3a", 0, 0, 0], ["Ni", "3a", 0, 0, 0.4993], ["P", "9b", 0.095, 0.7595, 0.3389], ["O", "9b", 0.0122, 0.6606, 0.5153], ["O", "9b", 0.0913, 0.9024, 0.3399], ["O", "9b", 0.1896, 0.0914, 0.6576]], "relaxed_in": "r²SCAN+U (U = 2.4 eV on Ni)", "starting_structure": "a calculated one from the Open Quantum Materials Database"}, "values": {"magnetic_order": "antiferromagnetic", "kind_of_order_is_decided_in_this_method": true, "net_moment_μB_per_formula_unit": 0.0, "site_moments_μB": {"Ni": [1.76, -1.76]}, "list_of_orders": [{"order": "the ground state's order (spins opposed in all of the Ni–Ni pairs at 6.42 Å)", "energy_meV_per_magnetic_atom": -0.8}, {"order": "spins opposed in 2/3 of the Ni–Ni pairs at 6.42 Å", "energy_meV_per_magnetic_atom": -0.6}, {"order": "spins opposed in 1/3 of the Ni–Ni pairs at 6.42 Å", "energy_meV_per_magnetic_atom": -0.3}, {"order": "parallel spins", "energy_meV_per_magnetic_atom": 0}]}, "ground_state": {"method": "r²SCAN+U", "program": "dft", "energy_above_hull_meV_per_atom": 0}, "notes_on_the_results": {"notes": ["By their coarse meshes of k-points, the list's energies can be several meV off.", "The lowest orders that were compared lie within 1 meV per magnetic atom of each other, so in this method the crystal would order only below about 10 K, if at all, unless other pairs of spins couple more strongly.", "The crystal's relaxation moved far from the starting structure.", "Spins are opposed in all of the Ni–Ni pairs at 6.42 Å and in all at 7.43 Å. The spins form alternating (001) layers, 2.5 Å apart. With its spins parallel, the net moment is 2.00 μB per formula unit, which counts the spin outside the spheres too.", "This is the lowest state found from five collinear starts. The list's distances and energies, per Ni, are from rougher runs with fewer k-points, on the structure relaxed from parallel spins. With the full k-points, and relaxed only where that promised a gain, this state lies 0.8 meV per Ni below parallel spins. Relaxing this order promised next to no gain, so its structure is the one to which the parallel start relaxed. The list leaves out the state without moments, which lies at +2939."]}}